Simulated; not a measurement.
{"formula": "LiBe2AlTe4", "space_group": "I-42m", "property": "relaxed structure and formation energy", "method": {"name": "r²SCAN+rVV10", "program": "dft"}, "notes": ["A learned potential took the relaxation's first steps, and DFT finished it. No distortion of lower symmetry was looked for, except any that an order of spins or orbitals brings, so the crystal may be unstable against one.", "The values with spin–orbit coupling rest on a further run, with no atom moved. All the others leave it out.", "The hull is built from a list of measured and predicted phases of these elements, in the same method. Most of those were relaxed by a learned potential and then loosely by DFT, which in a few left the potential's cell as it was.", "The formation energy is relative to bcc Li, hcp Be, fcc Al and trigonal Te.", "Our list of phases has no other structure of this formula, so none was compared.", "The gap in r²SCAN+rVV10 is typically 20 to 30% too narrow, by our tests.", "With spin–orbit coupling a gap in r²SCAN+rVV10 is usually too narrow, so it needn't be nearer the real one than the gap without."], "values": {"formation_energy_eV_per_atom": -0.603, "energy_above_hull_meV_per_atom": 41, "cohesive_energy_eV_per_atom": 3.5, "band_gap_eV": 2.45, "gap_is_direct": false, "least_direct_gap_eV": 2.47, "density_g_per_cm3": 4.57, "volume_Å3_per_atom": 25.56, "magnetic_order": "none", "formation_energy_with_spin_orbit_eV_per_atom": -0.593, "band_gap_with_spin_orbit_eV": 2.16, "least_direct_gap_with_spin_orbit_eV": 2.19, "dimensions_of_bonding": 3, "is_polar": false, "nearest_neighbours_Å": {"Be–Te": 2.48, "Al–Te": 2.62, "Li–Te": 2.64}, "neighbours": {"Li": "4 Te at 2.64 Å [LiTe₄ tetrahedron, angles 105 to 112°]", "Be": "4 Te at 2.48 Å [BeTe₄ tetrahedron, angles 107 to 114°]", "Al": "4 Te at 2.62 Å [AlTe₄ tetrahedron, angles 104 to 112°]", "Te": "2 Be at 2.48 Å, 1 Al at 2.62 Å and 1 Li at 2.64 Å"}, "lowest_mixture_of_other_formulas": [{"formula": "BeTe", "space_group": "F-43m", "share_of_atoms": 0.5, "formation_energy_eV_per_atom": -0.461, "structure_is_from": "the Materials Project"}, {"formula": "LiAlTe2", "space_group": "I-42d", "share_of_atoms": 0.5, "formation_energy_eV_per_atom": -0.826, "structure_is_from": "the Materials Project"}], "energy_above_that_mixture_meV_per_atom": 41}, "structure": {"cell": {"a": 5.872, "c": 11.86}, "sites": [["Li", "2a", 0, 0, 0], ["Be", "4d", 0, 0.5, 0.25], ["Al", "2b", 0, 0, 0.5], ["Te", "8i", 0.2486, 0.2486, 0.3643]], "relaxed_in": "r²SCAN+rVV10", "before_relaxation": {"source": "a calculated one from the Alexandria database", "space_group": "I-42m", "cell": {"a": 5.916, "c": 11.976}, "sites": [["Li", "2a", 0, 0, 0], ["Be", "4d", 0, 0.5, 0.25], ["Al", "2b", 0, 0, 0.5], ["Te", "8i", 0.2487, 0.2487, 0.3635]]}}, "notes_on_the_results": {"notes": ["Through its 4 Te, Li shares corners with 8 Be and 4 Al. Through its 4 Te, Be shares corners with 4 Li, 4 Be (Be–Te–Be 114°) and 4 Al. Through its 4 Te, Al shares corners with 4 Li and 8 Be.", "No moments survive from a start with parallel spins.", "The band gap is indirect, from Γ to the zone-boundary point k = (0, 0, 1). The least direct gap lies at Γ. Here k is in the reciprocal axes of the conventional cell."], "on_the_method": {"known_error": "On compounds with a large volume per atom in our tests, it missed measured formation enthalpies by 0.06 eV per atom and volumes by 1.7% on average. Its competing phases and elements may have used any of our builds. Put on one zero, their energies agreed within 0.13 meV per atom in nine of ten, but about one magnetic run in fifty ended in another state."}}, "run_times": {"relaxation_and_ground_state": ["The learned potential PET-MAD, first guess at the structure, which DFT may not use (8 atoms): 13 s on 4 vCPUs (Intel Xeon).", "r²SCAN+rVV10 single point, 3 runs (8 atoms): from 9 s (32 k-points) to 16 s (75 k-points, spin-polarised) on 4 vCPUs (Intel Xeon), summing to 39 s.", "r²SCAN+rVV10 relaxation (8 atoms, 75 k-points, 5 steps): 15 s on 4 vCPUs (Intel Xeon).", "r²SCAN+rVV10 single point with band energies, 2 runs (8 atoms, 75 k-points): 12 s (bands at 13 k-points) and 20 s (bands at 49 k-points) on 4 vCPUs (Intel Xeon).", "r²SCAN+rVV10+SOC single point with band energies (8 atoms, 32 k-points, bands at 9 k-points): 23 s on 4 vCPUs (Intel Xeon).", "r²SCAN+rVV10+SOC single point with band energies (8 atoms, 32 k-points, with a search for the band edges over many further k-points): 17 s on 16 vCPUs (Intel Xeon).", "Together these used 13 vCPU-minutes."]}}